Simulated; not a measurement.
{"formula": "Ta4W3Ru", "space_group": "Pmmm", "property": "orbital make-up of the electronic states", "method": {"name": "r²SCAN, with Löwdin's projections of the states", "program": "our DFT code", "known_error": "In our tests on 61 crystals, our DFT code and VASP agreed within 0.05 eV on a centre and 1 point on a share nine times in ten, but another choice of orbitals often changes a share by 10 to 60% of itself, and typically moves a centre by 0.1 eV, or by 0.3 for an early metal's d and 0.7 for a metal's p."}, "notes": ["Our DFT code projects the states on free atoms' orbitals, made orthogonal by Löwdin's method, and our own script averages over energy, so counts and shares are approximate.", "A shell's centre is the mean energy of the middle 80% of its filled states, over all its element's atoms, and its marks are the means around their 10% and 90% points. Its count includes its share of the bonds, so a formally empty shell has one too.", "Energies are from the Fermi level, and states are counted down to −12 eV, or −17 for Ta 5d and W 5d. A shell may have gaps between its marks, so its centre is a mean and needn't be a level. Weight in a distant band can pull a mark far out, and the centre too.", "Densities of states are of both spins, and are converged to about 5%, except beside narrow peaks and in dips. Those at the Fermi level are averaged over about 0.1 eV, so beside a steep edge they take in its tail.", "The rest of the states lies in shells that aren't named, such as most elements' outer s, or in no orbital, as between the atoms. Most metals' empty p shells aren't projected on, so their neighbours' counts and shares take in part of that weight.", "These states are calculated without spin–orbit coupling, which would split Ta 5d and W 5d."], "values": {"filled_shells": {"Ta 5d": {"electrons_per_atom": 3.9, "centre_eV": -2.53, "lower_mark_eV": -4.7, "upper_mark_eV": -0.8}, "W 5d": {"electrons_per_atom": 5.0, "centre_eV": -2.24, "lower_mark_eV": -4.5, "upper_mark_eV": -0.7}, "Ru 4d": {"electrons_per_atom": 7.3, "centre_eV": -3.13, "lower_mark_eV": -4.8, "upper_mark_eV": -1.4}}, "states_at_the_fermi_level_per_eV_per_atom": 0.4, "mean_states_per_eV_per_atom_in_ranges_from_the_fermi_level": {"−1.5 to 0 eV": 1.0, "−0.3 to 0 eV": 0.48, "0 to 0.3 eV": 0.44, "0 to 1.5 eV": 0.57}, "shares_at_the_fermi_level_percent": {"W 5d": 40, "Ta 5d": 31, "Ru 4d": 9, "the rest": 20}, "states_at_the_fermi_level_per_eV_per_atom_of_its_element": {"Ta 5d": 0.25, "W 5d": 0.43, "Ru 4d": 0.28}}, "structure": {"cell": {"a": 3.202, "b": 4.547, "c": 9.074}, "sites": [["Ta", "1a", 0, 0, 0], ["Ta", "1c", 0, 0, 0.5], ["Ta", "2r", 0, 0.5, 0.2523], ["W", "1f", 0.5, 0.5, 0], ["W", "2s", 0.5, 0, 0.2528], ["Ru", "1h", 0.5, 0.5, 0.5]], "relaxed_in": "r²SCAN", "starting_structure": "a calculated one from the Alexandria database"}, "ground_state": {"method": "r²SCAN", "program": "our DFT code", "energy_above_hull_meV_per_atom": 4, "magnetic_order": "none"}, "notes_on_the_results": {"notes": ["Within 1.5 eV of the Fermi level the density of states, per eV and atom and averaged over about 0.1 eV, is highest (1.44) at −1.05 eV. Within 1.5 eV of the Fermi level it is lowest (0.36) at +0.50 eV."]}, "run_times": {"this_property": ["Our DFT code, r²SCAN single point with density of states (8 atoms, 352 k-points, 2,400-point k-mesh for the density of states): 24 s on 16 vCPUs (AMD EPYC)."]}}